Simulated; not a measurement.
{"formula": "RbZn3F9", "space_group": "P6/mmm", "property": "plasma frequency and Fermi velocity", "method": {"name": "r²SCAN", "program": "The DFT code and BoltzTraP2 26.3.1", "known_error": "In our tests on 28 metals, its plasma frequencies missed the measured ones by 13% in the median and were mostly too high, most of all in the magnets Fe and FeSn, at 1.7 and 2.6 times the measured."}, "notes": ["BoltzTraP2 interpolated the bands from 108 irreducible k-points. The sums over the Fermi surface are at 300 K, without spin–orbit coupling. The plasma frequency is Drude's, unscreened. All electrons are taken to have one mean free path λ, which isn't calculated. Correlations that make electrons heavier are left out."], "caution": "The crystal's structure or ground state is in some doubt; see the notes after the results.", "values": {"plasma_frequency_eV": 2.63, "rms_fermi_velocity_1e5_m_per_s": 3.19, "resistivity_times_mean_free_path_1e-16_ohm_m2": 23.1, "lowest_plasma_frequency_eV": 2.34, "highest_plasma_frequency_eV": 3.14, "resistivity_times_mean_free_path_along_best_axis_1e-16_ohm_m2": 16.4, "resistivity_times_mean_free_path_along_worst_axis_1e-16_ohm_m2": 29.0}, "structure": {"cell": {"a": 7.358, "c": 3.843}, "sites": [["Rb", "1a", 0, 0, 0], ["Zn", "3g", 0.5, 0, 0.5], ["F", "3f", 0.5, 0, 0], ["F", "6m", 0.2019, 0.4038, 0.5]], "relaxed_in": "r²SCAN", "starting_structure": "a calculated one from the Alexandria database"}, "ground_state": {"method": "r²SCAN", "program": "dft", "energy_above_hull_meV_per_atom": 19, "magnetic_order": "none"}, "notes_on_the_results": {"notes": ["The plasma frequency is 2.34 eV in the ab plane and 3.14 along c, with a root mean square of 2.63. On their own k-mesh, these sums have 0.36 states per eV and atom at the Fermi level.", "The resistivity times λ is 29.0 × 10⁻¹⁶ Ω m² in the ab plane and 16.4 along c, with a harmonic mean of 23.1.", "The remaining notes are on the crystal's structure and ground state.", "By the formula's charges, its anions' p bands have holes, which r²SCAN tends to spread too far. A real crystal would probably trap those, on single anions or between two, and so have a gap."]}, "run_times": {"this_property": ["r²SCAN single point with band energies (13 atoms, 270 k-points, bands at 56 k-points): 22 s on 4 vCPUs (Intel Xeon).", "r²SCAN single point with band energies, 2 runs (13 atoms, 270 k-points): 12 s (bands at 108 k-points) and 20 s (bands at 320 k-points) on 16 vCPUs (Intel Xeon).", "BoltzTraP2, band interpolation and Boltzmann transport, 2 runs (13 atoms, 4 bands): 3 s (56 irreducible k-points) and 3 s (108 irreducible k-points) on 4 vCPUs (Intel Xeon).", "Together these used 10 vCPU-minutes."]}}